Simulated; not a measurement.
{"formula": "TbNbO4", "space_group": "C2/c", "property": "refractive index and optical absorption", "method": {"name": "r²SCAN by independent particles, moved to HSE06's gap, without excitons, local fields, phonons or spin–orbit coupling", "program": "our DFT code"}, "notes": ["The 4f electrons of Tb are held in the core, so every transition from or to them is missing, and the real crystal can absorb light below these onsets.", "The onsets share the error of HSE06's gap. In our tests on 35 oxides of early transition metals to which it gave over 4 eV, HSE06's gap was always wider than the measured one, mostly an edge of absorption, by 1.0 eV on average.", "Coordinates of k are in the reciprocal axes of the conventional cell.", "The remaining notes are on the crystal's structure and ground state.", "Tb is calculated as trivalent, with its 4f electrons held in the core, so their moment and levels are left out. Its PAW file is pslibrary's, regenerated with an added f projector that was set by agreement with VASP.", "The gap in r²SCAN is usually too narrow, but the 4f levels that are left out, above all Pr's and Tb's, can really lie inside a wide gap, and make the real one narrower still."], "values": {"refractive_index_at_long_wavelengths": 2.1, "electronic_permittivity": 4.4, "refractive_index_at_589_nm": 2.14, "refractive_index_at_589_nm_by_polarisation": {"along b": 2.09, "nearly perpendicular to the bc plane": 2.12, "at 8° from c": 2.21}, "birefringence_at_long_wavelengths": 0.107, "birefringence_at_589_nm": 0.117, "abbe_number": 37, "onset_of_direct_absorption_at_1_per_μm_eV": 5.38, "onset_above_band_gap_eV": 0.14, "onset_of_direct_absorption_at_10_per_μm_eV": 5.69, "direct_absorption_at_589_nm_per_μm": 0, "efficiency_of_an_ideal_solar_cell_0.5_μm_thick_by_direct_absorption_percent": 0.0}, "structure": {"cell": {"a": 7.106, "b": 11.018, "c": 5.104, "beta": 131.81}, "sites": [["Tb", "4e", 0, 0.1284, 0.25], ["Nb", "4e", 0, 0.6081, 0.25], ["O", "8f", 0.1593, 0.2898, 0.6612], ["O", "8f", 0.2466, 0.4675, 0.1997]], "relaxed_in": "r²SCAN", "starting_structure": "a calculated one from the Materials Project"}, "ground_state": {"method": "r²SCAN", "program": "our DFT code", "energy_above_hull_meV_per_atom": 0, "magnetic_order_without_4f_moments": "none"}, "notes_on_the_results": {"notes": ["Every transition is moved up by 1.06 eV, which makes the least direct gap 5.37 eV, as in HSE06. The band gap in HSE06 is 5.24 eV, and without phonons nothing is absorbed between the two.", "The transition across r²SCAN's least direct gap, at the zone-boundary point k = (0, 1, 0), is allowed: its Kane energy 2|p|²/m is 1.14 eV, as a mean over polarisations.", "Some polarisation reaches 1 per μm at 5.37 eV, and at 5.63 eV all of them do, a spread of 0.26 eV. The first polarisation lies at 31° from c and the last along b, 90° apart.", "Up to 12 eV, the mean ε₂, smoothed, has peaks of 5.8 at 6.5 eV and 7.3 at 9.5 eV."], "on_the_method": {"known_error": "We have no test with 4f electrons held in the core, and in our tests on 54 other crystals with direct gaps over 1.2 eV, it missed the refractive index measured below the gap by 3% on average."}}, "run_times": {"this_property": ["Our DFT code, HSE06 single point with band energies (12 atoms, 45 k-points, bands at 10 k-points): 68 s on 16 vCPUs (AMD EPYC).", "Our DFT code, r²SCAN single point with independent-particle optics, 2 runs (12 atoms, 120 k-points): 11 s (1 k-point for the optics, 41 empty bands) and 2.4 min (54 empty bands) on 4 vCPUs (AMD EPYC).", "Together these used 29 vCPU-minutes."]}}